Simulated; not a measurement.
{"formula": "Ti4Ru5In", "space_group": "P4/mmm", "property": "optical response and colour of a metal", "method": {"name": "r²SCAN", "program": "dft", "known_error": "In our tests on 21 metals, its reflectance near 633 nm missed the measured one by 4 percentage points in the median, but by 19 to 28 in copper, TiN and AuAl₂, and in an earlier test by 38 in VN."}, "notes": ["The spectrum is that of independent particles, without local fields or spin–orbit coupling. The free electrons' damping isn't calculated, but taken as 0.1 eV. The transitions between bands are smeared by 0.1 eV, and their lifetimes, which would smooth peaks and dips, are left out.", "A reflectance is a flat surface's at normal incidence, and the colour is that of its mirror reflection in daylight. They and ε are means over polarisations. The film is free-standing and has that mean ε, and the sunlight is AM1.5G. The sphere is far smaller than the wavelength, and a value for a range is a mean over photon energy.", "The lowest plasmon is taken as the first energy at which ε₁ rises through zero with an ε₂ under 2, or under 5 if that zero is sharp. The strongest peak of energy loss can lie far higher. Over 8 eV ε₁ often grazes zero, so the plasmon can be many eV wide, and another zero could have counted. Its energy hasn't been tested against measurement."], "values": {"unscreened_plasma_energy_of_free_electrons_eV": 3.87, "least_unscreened_plasma_energy_over_polarisations_eV": 2.86, "polarisation_of_plasmon_and_onset": "across c", "lowest_plasmon_eV": 12.57, "interband_onset_eV": null, "reflectance_percent": {"450 nm": 62, "550 nm": 58, "633 nm": 58, "650 nm": 58}, "permittivity_at_633_nm": {"ε1": 22, "ε2": 35}, "interband_ε2": {"0.5 eV": 21, "0.75 eV": 8.9, "1 eV": 6.9, "1.25 eV": 14, "1.5 eV": 26, "2 eV": 35, "3 eV": 26, "5 eV": 14}, "colour_CIELAB": {"L*": 81, "a*": 1, "b*": -2, "C*": 3}, "sunlight_absorbed_by_an_opaque_piece_percent": 44, "daylight_through_a_10_nm_film_percent": 11, "width_of_hyperbolic_range_eV": 0.0, "absorption_of_a_small_sphere_in_water_um2_per_um3": {"400 to 700 nm": 6.9, "700 to 1350 nm": 2.0}, "mean_interband_ε2_from_800_to_2500_nm": 13}, "structure": {"cell": {"a": 3.084, "c": 15.596}, "sites": [["Ti", "2g", 0, 0, 0.0992], ["Ti", "2g", 0, 0, 0.2974], ["Ru", "1c", 0.5, 0.5, 0], ["Ru", "2h", 0.5, 0.5, 0.194], ["Ru", "2h", 0.5, 0.5, 0.386], ["In", "1b", 0, 0, 0.5]], "relaxed_in": "r²SCAN", "starting_structure": "a calculated one from the Alexandria database"}, "ground_state": {"method": "r²SCAN", "program": "dft", "energy_above_hull_meV_per_atom": 0, "magnetic_order": "none"}, "notes_on_the_results": {"notes": ["The free electrons' plasma energy is 3.87 eV (4.3 across c and 2.9 along c). The plasmon is given for light polarised across c, where the crystal conducts best. That polarisation's ε₁ first rises through zero at 0.84 eV, but with an ε₂ of 7.4 that is too damped to count as a plasmon. The lowest zero that is sharp, or has little loss, is the plasmon at 12.57 eV.", "Up to 8 eV, the mean ε₂ of the transitions between bands has a local peak of 38 at 2.6 eV. For light polarised across c, the ε₂ of the transitions between bands is already over 1 at 0.3 eV, the lowest energy that is looked at, so no onset is given. A clear window, in which it stays under 1 just above the plasmon, is looked for only where the plasmon lies under 5 eV.", "Between 0.5 and 5 eV, a small sphere of it in water absorbs with its most prominent peak at 0.81 eV, where its cross-section for each volume is 8.1 μm² per μm³ and ε is −2.9 + 8.1i for the polarisation that absorbs most. By 5 eV that cross-section has risen further, to 36. The sphere's plasmon needs ε₁ near −3.5 and a small ε₂.", "From 3.10 eV to 3.56 eV, ε₁ is negative for one polarisation and positive for another, and that is the widest of several such stretches. But to count as hyperbolic it has to be larger in size than ε₂ in both, and no such range is 0.05 eV wide. Within that stretch it comes nearest at 3.37 eV, where ε is 2.1 + 25i across c and −2.2 + 26i along c."]}, "run_times": {"this_property": ["r²SCAN single point with independent-particle optics (10 atoms, 392 k-points, 162 bands, k·p interpolation between the k-points): 98 s on 4 vCPUs (AMD EPYC)."]}}